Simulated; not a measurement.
{"formula": "C8H6AgF6N4P", "space_group": "Fdd2", "property": "spin–orbit splittings at the band edges", "method": {"name": "r²SCAN with spin–orbit coupling", "program": "dft", "known_error": "In our tests on 11 semiconductors with no atom heavier than tellurium, r²SCAN's split-off energies were typically 5% under the measured ones (in Carrier and Wei, arXiv:cond-mat/0403409), while its gaps are usually too narrow, and its spin splittings have had only one test against measurement (Sakano et al., arXiv:1205.3005)."}, "notes": ["The bands, and so the gap, were made self-consistent with spin–orbit coupling, with no atom moved.", "Coordinates of k are in the reciprocal axes of the conventional cell.", "The remaining notes are on the crystal's structure and ground state.", "r²SCAN+rVV10 puts Cu's and Ag's filled d levels too high, so such a compound's gap is typically 0.6 to 1.1 eV too narrow, and can close."], "structure": {"cell": {"a": 9.018, "b": 17.513, "c": 14.215}, "sites": [["Ag", "8a", 0, 0, 0.0133], ["C", "16b", 0.0526, 0.2349, 0.629], ["C", "16b", 0.0715, 0.0198, 0.3419], ["C", "16b", 0.0815, 0.1568, 0.1047], ["C", "16b", 0.0864, 0.0955, 0.3143], ["P", "8a", 0, 0, 0.6215], ["N", "16b", 0.0331, 0.3819, 0.5693], ["N", "16b", 0.0758, 0.2281, 0.1366], ["H", "16b", -0.0076, 0.1281, 0.2887], ["H", "16b", 0.0567, 0.1773, 0.6563], ["H", "16b", 0.0633, 0.3771, 0.3593], ["F", "16b", 0.0164, 0.0646, 0.7016], ["F", "16b", 0.0154, 0.065, 0.5409], ["F", "16b", 0.0714, 0.2385, 0.8709]], "relaxed_in": "r²SCAN+rVV10", "starting_structure": "a measured one from the Crystallography Open Database"}, "values": {"r²SCAN_gap_without_the_coupling_eV": 2.58, "r²SCAN_gap_with_the_coupling_eV": 2.55, "valence_top_at": "near k = (0.33, 0.17, 0)", "conduction_bottom_at": "near k = (0, 0, 0.33)", "valence_spin_splitting_meV": 22, "conduction_spin_splitting_meV": 0}, "ground_state": {"method": "r²SCAN+rVV10", "program": "dft", "energy_above_hull_meV_per_atom": 208, "magnetic_order": "none"}, "notes_on_the_results": {"notes": ["Without the coupling, neither edge is a threefold level that lies clear of the other bands, so no split-off energy is given.", "Spins at the valence edge: the band's two branches lie 22 meV apart, with their spins along [0 1 0]. The edge is a valley away from the k-points at which time reversal makes them meet, so it has no linear coefficient. Of such points the band comes nearest to the edge at the zone-boundary point k = (0.5, 0.5, 0.5), 15 meV lower, near which its branches part by 2αk, with α of 0.06 eV Å along [3 1 1] and next to nothing across it.", "Spins at the conduction edge: the band's two branches lie within 1 meV of each other. The edge lies 0.147 Å⁻¹ from Γ, where time reversal makes them meet, and 4.3 meV lower than the band there. That is more than the splitting, so the edge has been moved by something else, and no linear coefficient describes it.", "The remaining notes are on the crystal's structure and ground state.", "Its volume ends 8% smaller and its cell's c ends 8% shorter than in the measured structure from which it began."]}, "run_times": {"this_property": ["r²SCAN single point (52 atoms, 16 k-points): 26 s on 4 vCPUs (AMD EPYC).", "r²SCAN single point (52 atoms, 72 k-points): 19 s on 16 vCPUs (AMD EPYC).", "r²SCAN single point with band energies, 2 runs (52 atoms, 16 k-points): 28 s (bands at 34 k-points) and 38 s (bands at 52 k-points) on 16 vCPUs (AMD EPYC).", "r²SCAN+SOC single point with band energies (52 atoms, 16 k-points, with a search for the band edges over many further k-points): 2.4 min on 16 vCPUs (AMD EPYC).", "Together these used 63 vCPU-minutes."]}}